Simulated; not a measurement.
{"material": "amorphous SiO₂/largely crystalline HfO₂ with an oxide layer of 75% Ti and 25% Lu", "family": "dipole layers between amorphous silica and largely crystalline hafnia", "design": {"dopant": "Ti", "codopant": "Lu", "share": 25}, "added_cations_1e14_per_cm2": {"Lu": 1.81, "Ti": 5.44}, "method": "Learned potentials made this structure. NEP89 quenched the two films, and PET-MAD relaxed them, and then, with every mass set to 25 u, melted the middle of the stack at 5000 K, held it at 3200 K for 4.5 ps, cooled it to 1400 K in 9 ps and then to 100 K, and relaxed it. r²SCAN at 500 eV (PAW, Γ point, dipole correction) then relaxed it for up to 12 steps, towards 0.12 eV/Å. Atoms tagged 0 stayed where the potentials put them, and those tagged 2 moved as one body. The undoped stacks' and crystalline oxides' values were calculated beforehand in the DFT code, with the same PAW files. A threshold shift is the vacuum step of a blank, which is the same stack with a layer of HfO₂, less this stack's.", "check_against_measurements": "This method missed its check: for six elements, differences between mean shifts were 0.32 V off, where 0.25 was allowed and predicting no change gives 0.44. That supports a large change's direction, and not its size. The other quantities are unchecked. No measured shift was compared for Lu. Measured with Ti alone, in other stacks: about +0.25 V for 1 nm of its oxide (Maeng et al., Applied Physics Letters 96, 082905, 2010).", "limits": "There is no silicon channel, gate metal or fixed charge, and the layer was put at the interface by hand. The potentials have no explicit long-range electrostatics. PET-MAD's energies favour large dipoles more than r²SCAN's do, so it probably exaggerates differences between layers. The slab's free faces can set its gap. The melt's height is fixed by an assumed volume for each oxide, which the added thickness mostly repeats.", "note": "This is one small glass. Its step scatters from glass to glass by 0.6 to 1.2 V, depending on the layer, so only the mean of many is a prediction. A state's shares are as the DFT code divides it among the atoms, and another division would give other shares.", "zero_of_the_shifts": "The blank only adds HfO₂ to HfO₂, which should shift nothing, yet its vacuum step lies 0.26 ± 0.05 V from that of the stack with no layer, for an unknown cause. So the zero of these shifts is unsure by about that much, and those from the blank were mostly more negative than the measured ones. This layer's mean shift is negative from the blank and positive from the stack with no layer, so the calculation doesn't show which way it moves a threshold.", "threshold_shift_of_all_cells_V": {"mean": -0.099, "standard_error": 0.064, "cells": 126, "mean_from_the_stack_with_no_layer": 0.167}, "r2SCAN": {"vacuum_step_hafnia_less_silica_eV": -1.005, "slab_gap_eV": 2.939, "highest_filled_state_shares": {"Si": 0.0, "O": 0.92, "Hf": 0.04, "Ti": 0.01, "Lu": 0.03}, "lowest_empty_state_shares": {"Si": 0.01, "O": 0.18, "Hf": 0.01, "Ti": 0.8, "Lu": 0.0}, "threshold_shift_V": -0.468, "largest_force_left_eV_per_angstrom": 0.112, "dopants": {"Lu": {"effective_coordination_number": 4.69, "oxygen_bond_angstrom": 2.178, "share_of_its_oxygens_on_Si": 0.2, "share_of_its_oxygens_on_Hf": 0.7}, "Ti": {"effective_coordination_number": 4.38, "oxygen_bond_angstrom": 1.875, "share_of_its_oxygens_on_Si": 0.24, "share_of_its_oxygens_on_Hf": 0.72}}, "Si_O_Si_bridges": 44, "oxygens_on_one_Si": 8, "O_O_bonds": 0}, "structure_from_the_learned_potentials": {"cell_angstrom": [10.5, 10.5, 29.0], "elements": "Si Si O O O O O Si O O Si O O O Si O O O Si O O Si Si O O O O Si O O O O Si O Si O Si O Si O O O O O Si O Si Si Si O O Si Si O O O O O O Si O O O O O Si O Si Si O Si O O O O Hf O Hf Hf Hf O O O O O O Hf Hf Hf O O O Hf Hf Hf O O O O O Hf O O O O Hf Hf O O Hf O Hf O O O Hf Hf O O O Hf Hf O O Hf O Hf Hf O Hf O Hf O O O O O O O O O O O O Ti O O O O O Lu Ti O Lu O Ti O O O O O Ti O O Ti Ti O", "tags": "00011101010000001100100100011011000111101101111110000000010110110001011022212212211211211212211211212222111122221212121212111122212211111111222211111111111111111111111", "positions_angstrom": [[7.484, 8.54, 6.256], [7.099, 0.85, 6.245], [1.597, 6.34, 5.914], [5.969, 8.667, 11.835], [9.842, 4.688, 15.069], [8.265, 9.742, 11.621], [4.735, 9.194, 8.923], [1.623, 7.94, 11.258], [6.748, 2.186, 5.378], [10.225, 0.826, 11.282], [2.865, 2.581, 6.381], [6.34, 3.605, 7.489], [8.898, 7.745, 6.303], [1.711, 3.65, 5.944], [1.023, 4.974, 6.556], [5.766, 0.5, 7.144], [5.814, 3.471, 11.916], [8.192, 6.322, 16.329], [5.43, 6.338, 6.02], [4.28, 2.982, 5.741], [6.482, 4.884, 9.86], [6.027, 9.98, 8.395], [9.657, 0.68, 8.075], [0.363, 3.28, 11.348], [5.428, 6.012, 7.635], [2.886, 7.628, 7.871], [1.308, 4.886, 8.158], [5.074, 2.062, 11.671], [1.49, 6.533, 10.415], [9.919, 5.189, 6.364], [6.666, 0.006, 9.78], [10.279, 5.543, 12.592], [6.574, 5.019, 8.272], [10.076, 2.051, 8.869], [5.82, 3.424, 5.948], [1.895, 1.551, 10.075], [6.69, 10.034, 11.341], [2.111, 7.759, 12.795], [10.388, 5.945, 14.17], [6.456, 7.503, 5.59], [4.547, 1.849, 10.131], [9.861, 5.142, 9.983], [7.07, 8.876, 7.804], [6.574, 6.089, 12.235], [6.75, 4.691, 11.446], [8.253, 4.097, 11.715], [9.767, 4.533, 11.456], [6.199, 7.514, 12.993], [9.658, 9.88, 10.82], [3.097, 2.569, 7.981], [2.08, 8.963, 5.785], [1.762, 10.338, 6.615], [2.645, 7.499, 6.266], [8.332, 1.097, 7.265], [2.472, 10.2, 8.059], [7.482, 9.965, 5.444], [10.321, 6.966, 8.314], [2.611, 8.807, 10.305], [4.007, 6.961, 5.577], [0.597, 5.89, 9.239], [4.792, 7.286, 13.788], [2.395, 1.121, 5.86], [9.506, 9.998, 9.196], [2.908, 3.847, 10.379], [0.201, 0.15, 6.944], [9.241, 6.435, 7.193], [7.943, 5.784, 7.884], [0.363, 1.948, 10.333], [3.154, 8.936, 8.793], [0.157, 8.695, 11.28], [3.144, 2.477, 9.57], [5.884, 4.93, 5.292], [5.51, 4.123, 21.691], [5.512, 7.624, 21.685], [8.038, 0.63, 21.886], [7.743, 9.647, 18.436], [8.035, 7.628, 21.882], [4.254, 0.623, 23.269], [1.464, 4.251, 15.962], [9.503, 4.126, 23.281], [2.784, 7.62, 21.876], [1.525, 5.473, 19.982], [9.142, 0.636, 18.01], [0.263, 0.636, 21.687], [9.152, 8.103, 17.851], [9.445, 5.915, 19.323], [4.255, 4.121, 23.274], [4.975, 4.655, 16.919], [10.108, 1.363, 16.492], [5.544, 2.375, 23.648], [3.626, 5.187, 15.453], [0.259, 4.123, 21.698], [9.504, 7.626, 23.27], [5.369, 7.495, 19.567], [10.413, 3.954, 19.492], [3.104, 2.369, 23.703], [9.994, 10.044, 15.52], [6.494, 9.322, 20.084], [0.295, 9.378, 23.632], [1.017, 5.754, 17.194], [1.672, 9.374, 22.164], [0.261, 7.622, 21.687], [2.788, 0.626, 21.878], [3.105, 9.371, 23.69], [4.866, 2.792, 17.248], [10.394, 0.759, 19.665], [10.37, 7.875, 19.579], [1.868, 2.16, 16.052], [8.354, 5.881, 23.702], [9.507, 0.627, 23.272], [5.514, 0.633, 21.689], [1.668, 2.373, 22.177], [3.98, 9.007, 19.386], [5.543, 9.374, 23.636], [3.686, 2.254, 12.555], [6.92, 5.876, 22.174], [2.832, 2.193, 18.245], [8.035, 4.127, 21.894], [6.644, 7.781, 18.05], [3.105, 5.876, 23.7], [2.402, 9.469, 18.04], [6.922, 9.378, 22.173], [2.334, 8.792, 16.227], [3.793, 0.436, 17.812], [4.944, 0.351, 19.595], [6.452, 0.776, 18.41], [4.252, 7.621, 23.264], [1.667, 5.871, 22.176], [8.356, 9.377, 23.7], [8.466, 8.291, 15.653], [0.294, 5.878, 23.648], [6.92, 2.377, 22.179], [1.62, 7.666, 18.613], [9.286, 2.469, 19.979], [1.387, 2.441, 19.879], [8.347, 2.412, 15.999], [1.169, 0.665, 17.978], [4.018, 2.063, 19.802], [1.261, 9.571, 20.014], [7.139, 4.642, 17.756], [8.356, 2.376, 23.708], [5.543, 5.875, 23.641], [0.296, 2.373, 23.651], [2.784, 4.122, 21.892], [2.925, 1.652, 14.444], [7.294, 7.982, 14.07], [0.085, 3.302, 17.5], [3.438, 5.21, 12.584], [6.011, 0.814, 12.11], [9.211, 9.512, 19.959], [1.182, 9.018, 14.561], [3.285, 6.317, 13.954], [1.828, 3.392, 13.888], [6.228, 1.332, 16.31], [4.552, 1.238, 15.006], [2.302, 5.935, 18.415], [1.46, 5.953, 14.578], [2.832, 4.159, 17.667], [7.342, 9.818, 16.378], [4.28, 6.176, 18.369], [6.841, 6.133, 19.975], [7.878, 6.304, 18.32], [6.387, 4.318, 15.362], [2.011, 0.293, 13.881], [2.521, 3.724, 12.226], [7.995, 4.359, 16.046], [9.966, 7.48, 14.449]]}, "structure_after_r2SCAN": {"cell_angstrom": [10.5, 10.5, 29.0], "elements": "Si Si O O O O O Si O O Si O O O Si O O O Si O O Si Si O O O O Si O O O O Si O Si O Si O Si O O O O O Si O Si Si Si O O Si Si O O O O O O Si O O O O O Si O Si Si O Si O O O O Hf O Hf Hf Hf O O O O O O Hf Hf Hf O O O Hf Hf Hf O O O O O Hf O O O O Hf Hf O O Hf O Hf O O O Hf Hf O O O Hf Hf O O Hf O Hf Hf O Hf O Hf O O O O O O O O O O O O Ti O O O O O Lu Ti O Lu O Ti O O O O O Ti O O Ti Ti O", "tags": "00011101010000001100100100011011000111101101111110000000010110110001011022212212211211211212211211212222111122221212121212111122212211111111222211111111111111111111111", "positions_angstrom": [[7.484, 8.54, 6.256], [7.099, 0.85, 6.245], [1.597, 6.34, 5.914], [5.932, 8.611, 11.685], [9.681, 4.619, 14.867], [8.234, 9.73, 11.609], [4.735, 9.194, 8.923], [1.574, 7.922, 11.211], [6.748, 2.186, 5.378], [10.194, 0.821, 11.278], [2.865, 2.581, 6.381], [6.34, 3.605, 7.489], [8.898, 7.745, 6.303], [1.711, 3.65, 5.944], [1.023, 4.974, 6.556], [5.766, 0.5, 7.144], [5.777, 3.411, 11.896], [8.015, 6.231, 16.126], [5.43, 6.338, 6.02], [4.28, 2.982, 5.741], [6.443, 4.852, 9.844], [6.027, 9.98, 8.395], [9.657, 0.68, 8.075], [0.322, 3.28, 11.306], [5.428, 6.012, 7.635], [2.886, 7.628, 7.871], [1.308, 4.886, 8.158], [5.034, 2.009, 11.642], [1.444, 6.501, 10.408], [9.919, 5.189, 6.364], [6.675, 0.029, 9.759], [10.144, 5.594, 12.444], [6.574, 5.019, 8.272], [10.076, 2.051, 8.869], [5.82, 3.424, 5.948], [1.881, 1.528, 10.078], [6.662, 10.004, 11.303], [2.037, 7.729, 12.744], [10.271, 5.898, 14.035], [6.456, 7.503, 5.59], [4.531, 1.809, 10.097], [9.81, 5.086, 9.89], [7.07, 8.876, 7.804], [6.497, 6.027, 12.192], [6.7, 4.632, 11.42], [8.201, 4.026, 11.65], [9.698, 4.501, 11.369], [6.103, 7.477, 12.87], [9.624, 9.882, 10.81], [3.097, 2.569, 7.981], [2.08, 8.963, 5.785], [1.762, 10.338, 6.615], [2.645, 7.499, 6.266], [8.332, 1.097, 7.265], [2.472, 10.2, 8.059], [7.482, 9.965, 5.444], [10.321, 6.966, 8.314], [2.582, 8.788, 10.289], [4.007, 6.961, 5.577], [0.567, 5.863, 9.224], [4.694, 7.316, 13.657], [2.395, 1.121, 5.86], [9.491, 9.996, 9.186], [2.887, 3.835, 10.33], [0.201, 0.15, 6.944], [9.241, 6.435, 7.193], [7.943, 5.784, 7.884], [0.352, 1.933, 10.331], [3.154, 8.936, 8.793], [0.121, 8.69, 11.26], [3.128, 2.449, 9.561], [5.884, 4.93, 5.292], [5.264, 4.033, 21.449], [5.267, 7.534, 21.442], [7.792, 0.54, 21.643], [7.527, 9.586, 18.226], [7.789, 7.538, 21.64], [4.008, 0.533, 23.026], [1.28, 4.136, 15.778], [9.258, 4.036, 23.038], [2.538, 7.53, 21.633], [1.302, 5.398, 19.754], [8.919, 0.576, 17.78], [0.017, 0.546, 21.444], [8.959, 8.043, 17.622], [9.234, 5.842, 19.091], [4.009, 4.031, 23.031], [4.823, 4.563, 16.769], [9.896, 1.29, 16.277], [5.298, 2.285, 23.406], [3.537, 5.208, 15.325], [0.014, 4.034, 21.455], [9.258, 7.537, 23.027], [5.165, 7.419, 19.329], [10.202, 3.879, 19.263], [2.858, 2.279, 23.46], [9.805, 9.985, 15.302], [6.26, 9.239, 19.846], [0.05, 9.288, 23.389], [0.806, 5.647, 16.989], [1.426, 9.284, 21.922], [0.016, 7.532, 21.444], [2.542, 0.537, 21.635], [2.859, 9.281, 23.447], [4.66, 2.692, 16.992], [10.173, 0.687, 19.428], [10.155, 7.798, 19.351], [1.737, 2.055, 15.862], [8.108, 5.792, 23.459], [9.261, 0.538, 23.029], [5.269, 0.544, 21.447], [1.422, 2.284, 21.934], [3.757, 8.908, 19.149], [5.298, 9.285, 23.393], [3.633, 2.234, 12.483], [6.674, 5.786, 21.931], [2.628, 2.112, 18.023], [7.79, 4.037, 21.652], [6.45, 7.706, 17.812], [2.86, 5.786, 23.457], [2.188, 9.385, 17.82], [6.677, 9.288, 21.93], [2.191, 8.698, 16.003], [3.572, 0.352, 17.604], [4.72, 0.267, 19.359], [6.241, 0.705, 18.195], [4.007, 7.531, 23.021], [1.422, 5.781, 21.934], [8.111, 9.287, 23.458], [8.35, 8.256, 15.499], [0.048, 5.788, 23.405], [6.674, 2.288, 21.936], [1.394, 7.58, 18.368], [9.063, 2.402, 19.713], [1.159, 2.356, 19.649], [8.142, 2.34, 15.77], [0.942, 0.569, 17.74], [3.814, 1.988, 19.57], [1.032, 9.481, 19.769], [6.94, 4.541, 17.538], [8.11, 2.286, 23.465], [5.298, 5.785, 23.398], [0.05, 2.283, 23.408], [2.538, 4.033, 21.649], [2.791, 1.554, 14.269], [7.213, 7.948, 13.914], [-0.104, 3.192, 17.259], [3.408, 5.214, 12.535], [5.96, 0.757, 12.095], [8.985, 9.431, 19.734], [1.026, 9.005, 14.362], [3.19, 6.343, 13.899], [1.733, 3.315, 13.758], [6.075, 1.251, 16.082], [4.405, 1.056, 14.79], [2.101, 5.859, 18.197], [1.343, 5.828, 14.409], [2.648, 4.082, 17.462], [7.166, 9.758, 16.17], [4.08, 6.091, 18.174], [6.617, 6.042, 19.727], [7.673, 6.224, 18.085], [6.197, 4.251, 15.155], [1.85, 0.254, 13.613], [2.503, 3.744, 12.164], [7.804, 4.286, 15.825], [9.873, 7.426, 14.347]]}, "run_times": ["melt and quench of 2 cells with the learned potential PET-MAD, 64 runs (167 atoms): 2,076 to 5,847 s each on 4 vCPUs (AMD EPYC, Intel Xeon).", "r²SCAN relaxation, 128 runs (167 atoms): 122 to 1,165 s each on 16 vCPUs (AMD EPYC, Intel Xeon).", "HSE06 single point, 4 runs (167 atoms): 754 to 1,381 s each on 16 vCPUs (Intel Xeon)."]}